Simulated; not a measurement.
{"formula": "Rb3Y3PuSe8", "space_group": "R-3m", "property": "electric field gradients and quadrupole couplings", "method": {"name": "r²SCAN+rVV10", "program": "dft", "known_error": "In our tests on 74 crystals, none a known magnet or with a U, 83 quadrupole couplings lay typically 10% from the measured ones, but small ones can be far off, and in four salts with nearly degenerate d orbitals Fe's Mössbauer splittings were mostly 1.6 to 3 times too large."}, "notes": ["The gradients are for atoms at rest. Vzz is the tensor's principal value of largest size. A coupling is the size of eQVzz/h, for the isotope's tabulated quadrupole moment Q (Stone, IAEA, INDC(NDS)-0833, 2021). A site's number counts its element's sites in the structure's order.", "Spin–orbit coupling is left out, which can move the gradients at and beside Pu. In our tests it moved some heavy elements' by next to nothing, and Bi's in Bi₂Se₃ by over half.", "The gradients are those of the magnetic state, whose order, uneven filling of the orbitals or slight distortion can give a site a gradient or an asymmetry that the structure's symmetry forbids. Where it makes a site's atoms differ, the largest is given. An NQR line leaves out the hyperfine field of that order, which would split it.", "The remaining notes are on the crystal's structure and ground state.", "A partly filled 5f shell has several states in r²SCAN, and a calculation can end in one that is up to 0.1 eV per atom above the lowest, with another gap and another ranking of the magnetic orders.", "r²SCAN puts the filled 5f levels of plutonium too high and the empty ones too low, so the real gap may be much wider than r²SCAN's.", "r²SCAN+rVV10 can choose the wrong magnetic order, or give one to a crystal that really has none."], "caution": "The crystal's structure or ground state is in some doubt; see the notes after the results.", "structure": {"cell": {"a": 8.356, "c": 23.88}, "sites": [["Rb", "9d", 0.5, 0, 0.5], ["Y", "9e", 0.5, 0, 0], ["Pu", "3a", 0, 0, 0], ["Se", "6c", 0, 0, 0.2675], ["Se", "18h", 0.1656, 0.8344, 0.064]], "relaxed_in": "r²SCAN+rVV10", "starting_structure": "a calculated one from the Alexandria database"}, "values": {"sites": {"Rb": {"Vzz_1e21_V_per_m2": -4.9, "asymmetry": 0.36, "Vzz_axis": "along c", "isotope": "87Rb", "quadrupole_coupling_size_MHz": 15.8, "highest_NQR_line_MHz": 8.09}, "Y": {"Vzz_1e21_V_per_m2": 1.76, "asymmetry": 0.38}, "Pu": {"Vzz_1e21_V_per_m2": null}, "Se1": {"Vzz_1e21_V_per_m2": 0.21, "asymmetry": 0.0}, "Se2": {"Vzz_1e21_V_per_m2": 3.1, "asymmetry": 0.7}}}, "ground_state": {"method": "r²SCAN+rVV10", "program": "dft", "energy_above_hull_meV_per_atom": 33, "magnetic_order": "ferromagnetic", "kind_of_order_is_decided_in_this_method": false}, "notes_on_the_results": {"notes": ["In 10²¹ V/m², Vzz comes out as +19.7 (asymmetry 0.00) at Pu. That isn't given as a value, since the f shell may be partly filled, and this calculation can't be relied on for which of its orbitals are filled.", "The remaining notes are on the crystal's structure and ground state.", "The ground state's moments on plutonium are the spins alone, without the orbital moments that spin–orbit coupling brings. The real moments on plutonium, and their order, may be quite different, or they may vanish.", "The magnetic order is undecided, since the states that were compared may fill their orbitals differently."]}, "run_times": {"this_property": ["r²SCAN+rVV10 single point with electric field gradients (15 atoms, 108 k-points, spin-polarised): 50 s on 16 vCPUs (AMD EPYC)."]}}